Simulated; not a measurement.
{"formula": "BaVSe3", "space_group": "P6_3/mmc", "property": "surface energy and work function", "of": {"face": "(2 0 -2 1)", "terminations": ["Se (out of BaSe3), with BaSe (out of BaSe3) at 0.45 Å and V at 1.58 Å beneath it as cut", "2 Se (out of BaSe3), with V at 0.23 Å, BaSe2 (out of BaSe3) at 0.45 Å and V at 1.58 Å beneath it as cut"]}, "method": {"name": "r²SCAN on a slab", "program": "dft", "known_error": "In our r²SCAN tests on four faces of Fe and Ni, work functions were 0.25 to 1.0 eV too low, and Fe's mean surface energy matched measurement; other magnets' are untested."}, "notes": ["The slab was started in the crystal's magnetic order, and no other was tried at the face.", "The surface stress is rough: in our test on one face of a metal, it went from 0.8 to 1.9 N/m with the mesh and the thickness.", "The moments are sizes, for each element's outermost atoms, however deep those lie. Each is within a sphere whose radius is about 0.4 of its atom's shortest bond, so a change in that bond at the face changes the value by that alone.", "The cut isn't flat, but goes round some atoms.", "The cut breaks 19.1 Ba–Se (3.49 to 3.62 Å), 3.2 V–Se (2.52 Å) and 1.1 V–V (3.01 Å) bonds per nm², for the two new faces together.", "The slab's two sides differ, so its energy and stress are their means, and any pair of numbers is in the order of the terminations.", "The slab is bare and stoichiometric. A learned potential (PET-OMat) chose its cut and starting positions, from which r²SCAN relaxed it, with its middle held. A reconstruction may have been missed, and no other thickness was tried.", "The remaining notes are on the crystal's structure and ground state.", "A real form can lie above another if it is made at high pressure or temperature. DFT can also misrank two forms, as r²SCAN puts rutile above anatase, and hcp Co above bcc.", "Without a U, r²SCAN can turn an insulating sulfide or selenide with moments into a metal, as r²SCAN did GaV₄S₈ in our tests, though most such metals had no gap in HSE06 either.", "r²SCAN can give a metal moments that are too large, or that the real one lacks, and can choose the wrong order."], "caution": "Some of these results are doubtful; see the notes after them.", "values": {"mean_surface_energy_J_per_m2": 0.25, "work_function_eV": [4.35, 4.88], "mean_tensile_surface_stress_averaged_over_directions_N_per_m": 0.5, "outer_atoms_move_out_from_slab_middle_A": [{"Se": -0.19}, {"Se": 0.0}], "moment_within_spheres_of_topmost_atoms_μB": [{"V": 0.23}, {"V": 0.06}], "their_moment_within_spheres_in_the_crystal_μB": [{"V": 1.45}, {"V": 1.45}]}, "structure": {"cell": {"a": 6.983, "c": 6.024}, "sites": [["Ba", "2c", "1/3", "2/3", 0.25], ["V", "2a", 0, 0, 0], ["Se", "6h", 0.8333, 0.6666, 0.25]], "relaxed_in": "r²SCAN", "starting_structure": "a measured one from the Crystallography Open Database", "slab": {"atoms": 40, "thickness_A": 10.8, "surface_cell": {"a": 6.98, "b": 13.92, "gamma": 75.5}}}, "ground_state": {"method": "r²SCAN", "program": "dft", "energy_above_hull_meV_per_atom": 21, "magnetic_order": "ferromagnetic"}, "notes_on_the_results": {"notes": ["Relaxing moves Se atoms by up to 1.8 Å, so the values are of a face that has rearranged, and may no longer end as it was cut.", "The atoms of so soft a crystal can stay where the learned potential left them, with forces under the limit, so the outer atoms' moves are unsure.", "The remaining notes are on the crystal's structure and ground state.", "Another structure of this formula, one from the Materials Project in space group Cmc2_1, lies 15 meV per atom below the crystal."]}, "run_times": {"this_property": ["The learned potential PET-OMat, first guess at the structure, which DFT may not use (10 atoms): 13 s on 4 vCPUs (Intel Xeon).", "The learned potential PET-OMat, screening and relaxations of candidate slabs, 3 runs (at most 96 atoms): from 48 s (1 face) to 4.6 min (12 faces) on 16 vCPUs, summing to 7.1 min.", "r²SCAN relaxation in a fixed cell, 3 runs (spin-polarised, cell with vacuum): from 45 s (20 atoms, 36 k-points, 5 steps) to 8.1 min (40 atoms, 18 k-points, 10 steps) on 16 vCPUs (AMD EPYC), summing to 13 min.", "r²SCAN single point, 6 runs (spin-polarised): from 47 s (10 atoms, 792 k-points) to 4.5 min (40 atoms, 32 k-points, cell with vacuum) on 16 vCPUs (AMD EPYC), summing to 13 min.", "Together these used 8.7 vCPU-hours.", "These runs were for 3 cuts of its faces together."]}}